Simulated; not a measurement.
{"formula": "Ag2CO3", "space_group": "P31c", "property": "elastic stiffness", "method": {"name": "r²SCAN, from the stresses under strains of about 1% with the atoms relaxed, at 0 K", "program": "dft", "known_error": "In our tests of r²SCAN on semiconductors and insulators without moments, the bulk modulus was typically 6% from the measured one (167 crystals), and the shear modulus 4%, mostly too high (57)."}, "notes": ["The constants are the independent ones, in Voigt's notation, with x along a and y in the plane of a and b.", "The remaining notes are on the crystal's structure and ground state.", "A real form can lie above another if it is made at high pressure or temperature. DFT can also misrank two forms, as r²SCAN puts rutile above anatase, and hcp Co above bcc.", "r²SCAN puts Cu's and Ag's filled d levels too high, so such a compound's gap is typically 0.8 to 1.5 eV too narrow, and can close."], "caution": "Some of these results are doubtful; see the notes after them.", "structure": {"cell": {"a": 9.307, "c": 6.143}, "sites": [["Ag", "6c", 0.0184, 0.3496, 0], ["Ag", "6c", 0.0303, 0.6963, 0.2159], ["C", "2a", 0, 0, 0.1226], ["C", "2b", "1/3", "2/3", 0.2789], ["C", "2b", "1/3", "2/3", 0.767], ["O", "6c", 0.0765, 0.1593, 0.6232], ["O", "6c", 0.1741, 0.5797, 0.2785], ["O", "6c", 0.2376, 0.5076, 0.7654]], "relaxed_in": "r²SCAN", "starting_structure": "a calculated one from the Materials Project"}, "values": {"bulk_modulus_GPa": null, "shear_modulus_GPa": null, "young_modulus_GPa": null, "poisson_ratio": null, "elastically_stable": null, "elastic_constants_GPa": {"C11": 147, "C12": 112, "C13": 47.0, "C33": 52.3, "C44": 0.5, "C15": 4.5}, "density_g_per_cm3": 5.96}, "measured": ["Measured on Ag2CO3 (P21/m): density 6.077 g/cm³ (given as specific gravity).", "Measured on Ag2CO3 (P21/m): density 6.08 g/cm³ (298 K)."], "ground_state": {"method": "r²SCAN", "program": "dft", "energy_above_hull_meV_per_atom": 28, "magnetic_order": "none"}, "notes_on_the_results": {"notes": ["No moduli are given, since a strain in the proportions ε₄ = 1, ε₆ = 0.2 costs too little to tell whether the crystal is mechanically stable.", "The remaining notes are on the crystal's structure and ground state.", "The crystal lies 28 meV per atom above another structure of this formula, a measured one (COD 1007035) in space group P2_1/m."]}, "run_times": {"this_property": ["r²SCAN relaxation in a fixed cell for the elastic constants, 5 runs (36 atoms, 80 k-points): from 30 s (3 steps) to 2.8 min (6 steps) on 16 vCPUs (AMD EPYC), summing to 8.2 min."]}}